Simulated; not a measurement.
{"formula": "Bi3CrO7", "space_group": "C222_1", "property": "magnetic ground state among collinear orders", "method": {"name": "r²SCAN+U (U = 1 eV on Cr)", "program": "dft", "known_error": "On oxides and halides with a U in our tests, it told rightly whether a magnet has a net moment or is an antiferromagnet in 158 of 184, missed measured ordered moments by 0.3 μB on average, and gave an order to 10 of 11 that really have none. Its competing phases and elements may have used one too. Put on one zero, their energies agreed within 0.13 meV per atom in nine of ten, but about one magnetic run in fifty ended in another state."}, "notes": ["The moments are spins alone, and a site's is that within a sphere whose radius is about 0.4 of its atom's shortest bond.", "A label such as Bi2 counts that element's sites, in the structure's order.", "The values with spin–orbit coupling rest on a further run, with no atom moved and the spins started along c. All the others leave it out."], "caution": "Some of these results are doubtful; see the notes after them.", "structure": {"cell": {"a": 7.691, "b": 10.467, "c": 7.369}, "sites": [["Bi", "4a", 0.0431, 0, 0], ["Bi", "8c", 0.232, 0.2688, 0.7603], ["Cr", "4a", 0.5035, 0, 0], ["O", "4b", 0, 0.1425, 0.25], ["O", "4b", 0, 0.5567, 0.25], ["O", "4b", 0, 0.8562, 0.25], ["O", "8c", 0.1789, 0.3702, 0.0391], ["O", "8c", 0.1985, 0.3797, 0.4648]], "relaxed_in": "r²SCAN+U (U = 1 eV on Cr)", "starting_structure": "a calculated one from the Alexandria database"}, "values": {"magnetic_order": "antiferromagnetic", "kind_of_order_is_decided_in_this_method": true, "net_moment_μB_per_formula_unit": 0.0, "site_moments_μB": {"Bi2": [0.06, -0.06], "Cr": [2.06, -2.06], "O2": [0.23, -0.23], "O3": [0.09, -0.09], "O4": [0.18, -0.18, 0.05, -0.05], "O5": [0.12, -0.12, 0.03, -0.03]}, "with_spin_orbit": {"sizes_of_spin_moments_μB": {"Cr": 2.07, "O": {"from": 0.01, "to": 0.23}}}, "without_it_on_the_same_k_points": {"sizes_of_spin_moments_μB": {"Cr": 2.06, "O": {"from": 0.01, "to": 0.23}}}, "list_of_orders": [{"order": "parallel spins", "energy_meV_per_magnetic_atom": 0}, {"order": "spins opposed in none of the Cr–Cr pairs at 3.69 Å and 1/4 at 6.51 Å", "energy_meV_per_magnetic_atom": 0.3}, {"order": "the ground state's order (spins opposed in none of the Cr–Cr pairs at 3.69 Å and half at 6.51 Å)", "energy_meV_per_magnetic_atom": 0.9}, {"order": "spins opposed in none of the Cr–Cr pairs at 3.69 Å and all at 6.51 Å", "energy_meV_per_magnetic_atom": 64}, {"order": "spins opposed in all of the Cr–Cr pairs at 3.69 Å and none at 6.51 Å", "energy_meV_per_magnetic_atom": 169}]}, "ground_state": {"method": "r²SCAN+U", "program": "dft", "energy_above_hull_meV_per_atom": 119}, "notes_on_the_results": {"notes": ["By their coarse meshes of k-points, the list's energies can be several meV off.", "Spins are parallel out to 3.68 Å, and opposed in half of the Cr–Cr pairs at 6.49 Å and in none at 7.37 Å. The spins form alternating (110) layers, 6.2 Å apart. The pairs that O bridges at over 140° are Cr–O–Cr at 3.68 Å (144°), all parallel.", "This is the lowest state found from 16 collinear starts. The list's distances and energies, per Cr, are from rougher runs with fewer k-points, on the structure relaxed from parallel spins. With the two compared states relaxed and with the full k-points, this state lies 12.7 meV per Cr below parallel spins. The list leaves out further states, from +108 up.", "In its magnetic order, a distortion shifts atoms by up to 0.06 Å, which is averaged out in the structure that is given.", "The electrons with a U may settle in several states, and this is the lowest that a search found in this cell.", "The ground state's band edges weren't searched for again with spin–orbit coupling, so its gap with that may be too wide.", "In our tests on oxides of tetravalent or pentavalent Cr, so narrow a gap in r²SCAN with a U was typically a quarter of HSE06's. So it may be several times too narrow, though the only one that we could set against measurement was too wide."]}}